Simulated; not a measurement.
{"formula": "AlTaS4", "space_group": "P2/m", "property": "dielectric response", "method": {"name": "r²SCAN perturbation theory for the field, and r²SCAN+rVV10 finite displacements for the vibrations, at 0 K", "program": "dft", "known_error": "In our tests against measurements, in r²SCAN, electronic permittivities were typically 5% off (81 crystals)."}, "notes": ["The values leave out spin–orbit coupling."], "caution": "Some of these results are doubtful; see the notes after them.", "structure": {"cell": {"a": 6.035, "b": 3.431, "c": 6.254, "beta": 109.13}, "sites": [["Al", "1a", 0, 0, 0], ["Ta", "1e", 0.5, 0.5, 0], ["S", "2m", 0.2567, 0, 0.7553], ["S", "2n", 0.237, 0.5, 0.2262]], "relaxed_in": "r²SCAN+rVV10", "starting_structure": "a calculated one from the Alexandria database"}, "values": {"static_permittivity": null, "electronic_permittivity": null, "ionic_permittivity": null, "refractive_index": null, "principal_refractive_indices": null, "birefringence": null, "reflectance_below_the_gap": null, "electronic_polarisability_Å3_per_formula_unit": null, "static_permittivity_tensor": null, "electronic_permittivity_tensor": null, "born_charges_e": null, "infrared_active_frequencies_cm-1": null, "permittivity_that_each_adds": null, "other_optical_frequencies_cm-1": null, "highest_polar_longitudinal_frequency_cm-1": null}, "ground_state": {"method": "r²SCAN+rVV10", "program": "dft", "energy_above_hull_meV_per_atom": 47, "magnetic_order": "none"}, "notes_on_the_results": {"notes": ["The numbers that follow are only as calculated, and are too unsure to count as results. In r²SCAN+rVV10 the least direct gap is only 0.17 eV, under our limit of 0.3 eV, below which the response to a field may not be converged.", "Electronic permittivity ε∞, with the ions held: 20.99 along b, and from 5.93 to 12.28 in the plane of a and c, with a mean of 13.07. Well below the gap and above the vibrations, the mean gives a refractive index of 3.615, and the birefringence is 2.147. Light that passes straight through the layers has indices of 3.504 and 4.581, which differ by 1.077. The least direct gap is only 0.17 eV in r²SCAN+rVV10, whose gaps are usually too narrow, so the electronic permittivity and the figures that grow with it may be too large. In our tests r²SCAN's ε∞ was 7% above measurement in GaAs, but 29% in Cu₂O, whose band edge has d states.", "Born charges in e, as means over directions: Al +2.93 (principal values +0.62, +3.07 and +5.11), Ta +8.40 (principal values +2.82, +8.04 and +14.36), S1 −3.46 (principal values −6.82, −2.55 and −1.00), S2 −2.21 (principal values −4.05, −1.89 and −0.69).", "The static permittivity is too unsure to count as a result. A vibration at Γ is imaginary, at 158i cm⁻¹, so in r²SCAN+rVV10 the crystal would distort, unless zero-point motion or heat holds it. The ions' response holds only at a minimum. Moving the atoms along the vibration at 158i cm⁻¹ would lower the space group to P2. From the electrons and the real vibrations alone, the static permittivity would be 35.2 along b, and from 8.56 to 78.6 in the plane of a and c, with a mean of 40.8. That leaves out a polar vibration that came out imaginary or at zero, so a real crystal's value may be far higher for a field along that vibration's dipole.", "Optical vibrations at Γ, without the longitudinal shift, in cm⁻¹: 158i*, 53*, 103*, 147*, 184, 185*, 223, 275, 298*, 312, 315, 334*, 341*, 385, 417*. Those marked * are infrared-active. The lowest optical vibration's kinetic energy is 54% S and 43% Ta, and the highest one's 56% Al and 38% S. With the field that a long polar wave brings, the highest frequency in any direction is 429 cm⁻¹, and that vibration's kinetic energy is 62% Al and 33% S.", "By site, the lowest vibration's kinetic energy is 44% S1 and 43% Ta.", "The remaining notes are on the crystal's structure and ground state.", "In r²SCAN+rVV10, a gap as narrow as this crystal's is often half the real one, or less."]}, "run_times": {"this_property": ["r²SCAN+rVV10 finite-difference Γ-point phonons with their ground state (6 atoms, 324 k-points): 81 s on 16 vCPUs (Intel Xeon).", "r²SCAN DFPT permittivity and Born charges with their ground state (6 atoms, 324 k-points, 2,808-point k-mesh for the density and further k-points of its own for the field's response): 5.5 min on 16 vCPUs (Intel Xeon).", "Together these used 1.8 vCPU-hours."]}}